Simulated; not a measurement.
{"material": "amorphous Ta₄₆Ti₃₈Ge₁₆ oxide", "family": "optical oxide films and glasses", "design": {"base": "Ta", "second": "Ge", "second_percent": 16, "third": "Ti", "third_percent": 38, "fourth": null, "fourth_percent": 0}, "nominal_atomic_percent": {"Ge": 4.95, "O": 69.04, "Ta": 14.24, "Ti": 11.76}, "method": "The learned potential PET-MAD-S 1.6 cooled 6 melts of about 99 atoms (starting temperature 3800 to 4500 K) at 84 to 98 K/ps, with its pressure corrected to DFT's, to 45% of their starting temperature, and then to 300 K in a few ps. r²SCAN+rVV10 then relaxed each glass's atoms and volume at 0 K. Springs kept the hot anions from pairing. So fast a quench leaves more disorder than a real glass has, and the composition may really crystallise or unmix. VASP then calculated the cells in r²SCAN+rVV10 at one k-point, without spin. A cell counts as relaxed if no force is over 0.15 eV/Å. A learned potential proposes how the ions follow a strain or a field, and directions in which it slides are pinned. That can leave one cell's modulus a fifth too high. The moduli are Voigt's averages, an upper bound. Neighbours are counted within 1.32 times the cation's usual distance to its three nearest anions, and their means are over the cations. The mean bond length averages each kind of bond's median. The formation energy is from the elements' crystals and molecules, whose runs had their own cutoff and k-meshes, with no correction. The electrons' responses are plain r²SCAN's. The spectrum is of independent electrons on a finer mesh, with the empty bands raised by HSE06's shift. Tauc's line is fitted where α is 30,000 to 200,000 per cm, and no gap is given where it ends well below the cells' lowest transitions. The index is at 633 nm, from ε∞ in a finite field, with that spectrum's dispersion.", "check_against_measurements": {"summary": "Against measurements on dense films and bulk glasses of oxides and oxynitrides, this method's mean error, and its root-mean-square error in a change, were: density 1% low and 5% (45 cases); Young's modulus 18% low and 21% (29 cases); index 1% high and 3% (34 cases); dielectric constant κ 3% low and 37% (76 cases); Tauc gap 13% low and 23% (31 cases, and 1 with no value). Over amorphous materials of all sorts, they were 1% high and 2% for 50 bond lengths, and 1% high and 13% for 53 coordination numbers. No formation energy or thermal conductivity was compared.", "properties": {"density": {"bar": "met", "least_change_taken_as_resolved": "12%"}, "Young's modulus": {"bar": "missed, with an error in a change of 21% (23% among films), against a bar of 11% and 64% for predicting no change", "least_change_taken_as_resolved": "26%"}, "refractive index": {"bar": "missed, with an error in a change of 4.1% among films, against a bar of 3.5% and 19% for predicting no change", "least_change_taken_as_resolved": "7%"}, "dielectric constant κ": {"bar": "missed, with an error in a change of 37% (45% among films), against a bar of 15% and 90% for predicting no change", "least_change_taken_as_resolved": "57%"}, "Tauc gap": {"bar": "missed, with an error in a change of 23%, against a bar of 9% and 39% for predicting no change", "least_change_taken_as_resolved": "26%"}, "mean bond length": {"bar": "missed, with an error in a change of 2.7% among films, against a bar of 2% and 22% for predicting no change", "least_change_taken_as_resolved": "4%"}, "mean coordination number": {"bar": "missed, with an error in a change of 13% (15% among films), against a bar of 10% and 69% for predicting no change", "least_change_taken_as_resolved": "17%"}}}, "density_g_per_cm3": {"mean": 5.756, "standard_error": 0.062, "cells": 6}, "youngs_modulus_gpa": {"mean": 91.755, "standard_error": 5.081, "cells": 6}, "refractive_index": {"mean": 2.14, "standard_error": 0.008, "cells": 4}, "static_dielectric_constant": {"mean": 17.182, "standard_error": 0.353, "cells": 4}, "tauc_gap_ev": {"mean": 4.291, "standard_error": 0.029, "cells": 4}, "mean_coordination": {"mean": 5.397, "standard_error": 0.041, "cells": 6}, "mean_bond_length_angstrom": {"mean": 1.923, "standard_error": 0.005, "cells": 6}, "formation_energy_ev_per_atom": {"mean": -2.91, "standard_error": 0.007, "cells": 6}, "reuss_lower_bound_on_youngs_modulus_gpa": 77.25, "neighbours": {"Ge": {"O": {"number": 4.333, "median_distance_angstrom": 1.765}}, "O": {"Ge": {"number": 0.317, "median_distance_angstrom": 1.765}, "Ta": {"number": 1.21, "median_distance_angstrom": 1.976}, "Ti": {"number": 0.895, "median_distance_angstrom": 1.908}}, "Ta": {"O": {"number": 5.905, "median_distance_angstrom": 1.976}}, "Ti": {"O": {"number": 5.243, "median_distance_angstrom": 1.908}}}, "spectrum": {"note": "Near and below the gap it includes the defect states that so fast a quench leaves.", "photon_energy_ev": [3.3, 3.8, 4.3, 4.8, 5.3, 5.8, 6.3, 6.8, 7.3], "epsilon_2": [0.0, 0.0, 0.017, 0.66, 2.309, 4.168, 5.097, 5.31, 5.149]}, "notes_on_the_results": {"remarks": ["HSE06's highest filled and lowest empty levels at Γ, which may be a defect's, lie 4.50, 4.37, 4.29, 4.34 eV apart in the cells. It puts the six levels on each side of the gap 1.20 eV further apart, on average, than r²SCAN does.", "Tauc's line is fitted to the cells' mean r²SCAN spectrum of independent electrons, raised by that much, where α is 30,000 to 200,000 cm⁻¹. α first reaches 10,000 cm⁻¹ at 4.50 eV and 100,000 cm⁻¹ at 4.95 eV.", "The cells' own indices are 2.130, 2.145, 2.125, 2.159, and those cells' mean density is 5.849 g/cm³."]}, "run_times": ["melt and quench on the learned potential PET-MAD-S 1.6 (with VASP's single points, to correct its pressure), 6 runs (97 to 100 atoms): 6,905 to 25,436 s each on 4 vCPUs (AMD EPYC, Intel Xeon).", "r²SCAN+rVV10 relaxation in VASP, 6 runs (97 to 100 atoms): 609 to 13,563 s each on 16 vCPUs (AMD EPYC, Intel Xeon).", "r²SCAN response to a field in VASP, 4 runs (97 to 100 atoms): 1,129 to 2,723 s each on 16 vCPUs (AMD EPYC, Intel Xeon).", "r²SCAN+rVV10 force constants in VASP, 4 runs (97 to 100 atoms): 1,003 to 1,901 s each on 16 vCPUs (AMD EPYC, Intel Xeon).", "r²SCAN+rVV10 elastic constants in VASP, 6 runs (97 to 100 atoms): 1,782 to 2,396 s each on 16 vCPUs (AMD EPYC, Intel Xeon).", "HSE06 levels in VASP, 4 runs (97 to 100 atoms): 201 to 414 s each on 16 vCPUs (AMD EPYC, Intel Xeon).", "r²SCAN optical spectrum in VASP, 4 runs (97 to 100 atoms): 564 to 990 s each on 16 vCPUs (AMD EPYC, Intel Xeon)."]}